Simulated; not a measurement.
{"property": "migration barrier of a dopant or an impurity", "host": "Cu", "host_structure": "fcc", "guest": "Pt", "defect": "Pt on a site of Cu, paired with a vacancy of Cu", "definition": "The highest point of the lowest path that was found on which the guest can travel without end in at least one direction, counted from the defect's lowest form (a form is a relaxed local minimum). As for diffusion in equilibrium, the path needn't pass through that form, though a guest that starts there has to get out of it first. Only paths on which the vacancy stays within 3.6 Å of the guest's site count, so the path has any way that the vacancy needs round the guest as well as their exchange. It leaves out the energy to form the vacancy.", "method": "Plane-wave PAW DFT in our DFT code, on the host's r²SCAN lattice, with the supercell fixed and all atoms free. Forms were relaxed from many starts and joined by climbing-image elastic bands, in r²SCAN at 420 eV, in 108 sites with 2×2×2 k-points. In all it took 7 relaxations and 7 bands in r²SCAN. r²SCAN's barrier is from single points on the deciding structures, at 520 eV with 4×4×4 k-points. It has no spin polarisation. There is no zero-point, thermal, spin–orbit or added dispersion term.", "known_errors": "r²SCAN missed 10 measured activation energies of solutes in Cu and Al by 0.23 eV on average (at worst 0.56 too low). No other host was checked. The search can miss a lower form or path. A second one, with other random starts and twice the effort, moved 3 of 97 barriers by over 0.1 eV. VASP, on the same structures, came within 0.02 eV of 18 r²SCAN barriers of closed-shell defects in hosts with a gap, on average, and 0.11 at worst.", "migration_barrier_eV": {"r2SCAN": 1.2}, "r2SCAN_barrier_is_for_travel": "in all three dimensions", "highest_hop_in_which_the_guest_moves": {"top_over_the_lowest_form_eV": {"r2SCAN": 1.2}, "top_over_its_own_lower_end_in_r2SCAN_as_relaxed_eV": 1.16}, "diffusion_by_thermal_vacancies": {"about": "The activation energy is the formation energy, less the binding (positive if they attract), plus the migration barrier, all in r²SCAN.", "r2SCAN_vacancy_formation_eV": 1.18, "r2SCAN_binding_of_the_lowest_pair_eV": 0.04, "r2SCAN_activation_energy_eV": 2.34}, "directions": {"about": "These are r²SCAN's as relaxed, and those by extent count from form A. Directions and planes are in the conventional cell, and stand for their equivalents, which together may span more dimensions than one path does. All but the lowest had a lighter search, and so are upper bounds.", "r2SCAN_barriers_by_extent_of_travel_eV": {"in all three dimensions": 1.16}}, "path": {"about": "Structures and energies here are r²SCAN's as relaxed, before the final single points, and energies count from form A. A letter stands for all of a form's copies by symmetry, and a hop may be taken either way. Up to five of the lowest forms are listed, with those on the path. Other atoms than those named may lie well off their sites.", "forms": {"A": {"r2SCAN_energy_eV": 0.0, "is": "Pt on a site of Cu, with a site of Cu empty 2.5 Å from its own. Nearest to the guest are 11 Cu at 2.54 to 2.61 Å."}, "B": {"r2SCAN_energy_eV": 0.01, "is": "Pt on a site of Cu, with a site of Cu empty 3.6 Å from its own. Nearest to the guest are 12 Cu at 2.57 to 2.58 Å."}}, "hops": [{"hop": 1, "between": ["A", "B"], "largest_moves": "Cu by 2.5 Å", "r2SCAN_energies_along_it_eV": [0.0, 0.17, 0.6, 0.77, 0.6, 0.2, 0.01]}, {"hop": 2, "between": ["A", "A"], "largest_moves": "Pt by 2.4 Å", "r2SCAN_energies_along_it_eV": [0.0, 0.17, 0.8, 1.16, 0.75, 0.19, 0.0], "is_the_highest": true}], "a_sequence_of_hops_that_repeats": [1, 1, 2], "at_the_highest_saddle": "Nearest to the guest are 4 Cu at 2.43 Å and 4 Cu at 2.74 Å."}, "r2SCAN_as_relaxed_by_sites_in_the_supercell_eV": {"108": 1.16}, "structures": {"about": "The cells are the host's r²SCAN ones. The atoms are those within 4.5 Å of the guest, in Å from it, as r²SCAN relaxed them. The saddle needn't lie beside the lowest form.", "space_group": "Fm-3m (225)", "conventional_cell_ang": [[3.577, 0.0, 0.0], [0.0, 3.577, 0.0], [0.0, 0.0, 3.577]], "supercell_ang": [[0.0, 0.0, 10.73], [10.73, 0.0, 0.0], [0.0, 10.73, 0.0]], "lowest_form": ["Pt 0.00 0.00 0.00", "Cu 1.78 -0.03 1.82", "Cu -0.03 1.78 1.82", "Cu -0.03 1.78 -1.82", "Cu 1.78 -0.03 -1.82", "Cu -1.85 1.78 0.00", "Cu 1.78 -1.85 0.00", "Cu -1.86 -0.04 1.82", "Cu -1.86 -0.04 -1.81", "Cu -0.04 -1.86 -1.81", "Cu -0.04 -1.86 1.81", "Cu -1.84 -1.84 0.00", "Cu 3.52 -0.02 0.00", "Cu -0.02 3.52 0.00", "Cu -0.04 -0.04 -3.58", "Cu -0.04 -0.04 3.58", "Cu -3.63 -0.04 0.00", "Cu -0.04 -3.63 0.00", "Cu 3.52 1.75 -1.78", "Cu 1.75 3.52 -1.78", "Cu 1.75 3.52 1.78", "Cu 3.52 1.75 1.78", "Cu 1.75 1.75 3.58", "Cu 1.75 1.75 -3.58", "Cu -1.83 3.54 -1.79", "Cu -1.83 3.54 1.79", "Cu 3.54 -1.83 -1.79", "Cu 3.54 -1.83 1.79", "Cu -1.84 1.75 -3.59", "Cu -1.84 1.75 3.59", "Cu 1.75 -1.84 3.59", "Cu 1.75 -1.84 -3.59", "Cu -3.63 1.75 -1.79", "Cu -3.63 1.75 1.79", "Cu 1.75 -3.63 1.79", "Cu 1.75 -3.63 -1.79", "Cu -1.84 -1.84 -3.58", "Cu -1.84 -1.84 3.58", "Cu -3.63 -1.83 1.79", "Cu -3.63 -1.83 -1.79", "Cu -1.83 -3.63 1.79", "Cu -1.83 -3.63 -1.79"], "highest_saddle": ["Pt 0.00 0.00 0.00", "Cu 0.96 -0.96 2.01", "Cu -0.96 0.96 2.01", "Cu -0.96 0.96 -2.02", "Cu 0.96 -0.96 -2.01", "Cu -2.60 0.86 0.00", "Cu -0.86 2.60 0.00", "Cu 0.86 -2.60 0.00", "Cu 2.60 -0.86 0.00", "Cu -2.64 -0.88 1.79", "Cu 0.88 2.64 -1.79", "Cu 0.88 2.64 1.78", "Cu -2.64 -0.88 -1.79", "Cu 2.64 0.88 1.79", "Cu -0.88 -2.64 -1.79", "Cu -0.88 -2.64 1.79", "Cu 2.64 0.88 -1.79", "Cu -2.64 -2.64 0.00", "Cu 2.64 2.64 0.00", "Cu -0.91 -0.91 3.64", "Cu -0.91 -0.91 -3.64", "Cu 0.91 0.91 3.64", "Cu 0.91 0.91 -3.64", "Cu -2.69 2.69 1.79", "Cu -2.69 2.69 -1.79", "Cu 2.69 -2.69 1.79", "Cu 2.69 -2.69 -1.79"]}, "warnings_in_any_run_including_those_set_aside": {"cutoff_below_recommended": "The cutoff of 420 eV is below the recommended 500 eV."}, "run_times": ["a stretch of the search, which is many r²SCAN relaxations and elastic bands, in our DFT code (107 atoms): 4,746 s on 16 vCPUs (AMD EPYC).", "r²SCAN single point, at the higher cutoff and on the finer mesh, in our DFT code, 2 runs (107 atoms): 447 to 519 s each on 16 vCPUs (AMD EPYC).", "r²SCAN relaxation and single point of a cell without the pair, in our DFT code, 3 runs (107 to 108 atoms): 389 to 643 s each on 16 vCPUs (AMD EPYC)."]}